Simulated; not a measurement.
{"formula": "BiScO3", "space_group": "C2/c", "property": "lattice thermal conductivity", "of": {"temperature_K": 300}, "method": {"name": "the phonons' Boltzmann equation with three-phonon, four-phonon and isotope scattering, and wave-like tunnelling between branches, on forces from r²SCAN", "program": "The DFT code, phono3py 4.13 and FourPhonon 1.3, with our own scripts for the force constants", "known_error": "In our test of r²SCAN near 300 K on 44 crystals that are bonded in three dimensions, it lay typically 13% above single crystals' measured values and 50% above polycrystals', and one in ten was off by a factor of 2."}, "notes": ["The crystal is taken as perfectly ordered, and any mixing of its elements on one kind of site, as in a solid solution, would usually lower the conductivity, and greatly if their masses differ widely.", "The conductivity is a mean over directions, for the perfect lattice as it is at 0 K, whether or not that survives to this temperature.", "The force constants were fitted to the forces in 70 randomly displaced supercells, with Born charges found by perturbation theory with r²SCAN.", "The strongest bonds set the cubic forces' share, which says little of a loosely held atom.", "The carriers' medians are weighted by the heat that each mode carries, and that of the free path needn't be the product of the other two. These medians follow whichever modes still carry the heat, so more scattering can raise them.", "Branches are counted from the lowest at each wavevector.", "The phonons' mesh has 350 wavevectors, and a listed mode's share of the heat is that of all its equivalent wavevectors together. The modes nearest Γ also stand for the longer waves that the mesh misses, so their shares, and those of the lowest frequencies, depend on the mesh. The four-phonon rates are sampled at random, so the lifetime and share of a mode that is scattered mostly that way can be far off.", "Tunnelling between branches is in the conductivity, and is left out of the shares of the heat and of the medians.", "The grains' walls are taken to scatter every phonon. The values by axis within one grain have the bulk crystal's tunnelling.", "An element's sites are numbered in the order in which the structure lists them.", "Wavevectors q are in the reciprocal axes of the conventional cell.", "The vibrations are calculated without spin–orbit coupling, which can shift them with such heavy atoms.", "The remaining notes are on the crystal's structure and ground state.", "With spin–orbit coupling a gap in r²SCAN is usually too narrow, so it needn't be nearer the real one than the gap without."], "values": {"conductivity_W_per_m_K": 2.5, "conductivity_by_axis_W_per_m_K": {"a": 2.7, "b": 2.2, "c": 2.3}, "principal_conductivities_W_per_m_K": [2.2, 2.3, 2.9], "isotopically_pure_conductivity_W_per_m_K": 2.5, "conductivity_in_100_nm_grains_W_per_m_K": 2.0, "conductivity_by_axis_within_one_100_nm_grain_W_per_m_K": {"a": 2.1, "b": 1.9, "c": 1.8}, "frequency_below_which_heat_is_carried_in_100_nm_grains_cm-1": {"50%": 67, "90%": 283}, "percent_of_heat_by_the_lowest_three_branches_in_100_nm_grains": 45, "lattice_thermal_diffusivity_mm2_per_s": 1.0, "isochoric_heat_capacity_MJ_per_m3_K": 2.45, "heat_carriers": {"median_free_path_nm": 11, "median_speed_km_per_s": 2.1, "median_lifetime_ps": 7.7, "percent_of_heat_capacity_that_carries_half_the_heat": 0.97}, "frequency_below_which_heat_is_carried_cm-1": {"50%": 50, "90%": 259}, "percent_of_heat_by_frequency_cm-1": {"0 to 50": 50, "50 to 100": 22, "100 to 150": 4, "150 to 200": 7, "200 to 250": 6, "250 to 300": 5, "300 to 350": 2, "over 350": 4}, "percent_of_heat_by_branch": {"1": 15, "2": 29, "3": 13, "4": 3, "5": 2, "6": 2, "7 to 60": 36}, "modes_that_carry_the_most_heat": [{"branch": 2, "at": "q = (1/5, 0, −1/5)", "equivalent_wavevectors": 2, "frequency_cm-1": 23, "speed_km_per_s": 2.6, "lifetime_ps": 90, "percent_of_heat": 4.7}, {"branch": 2, "at": "q = (0, 1/7, 1/5)", "equivalent_wavevectors": 4, "frequency_cm-1": 30, "speed_km_per_s": 2.6, "lifetime_ps": 40, "percent_of_heat": 3.8}, {"branch": 3, "at": "q = (1/5, 0, 0)", "equivalent_wavevectors": 2, "frequency_cm-1": 35, "speed_km_per_s": 4.4, "lifetime_ps": 24, "percent_of_heat": 3.5}, {"branch": 3, "at": "q = (0, 0, 1/5)", "equivalent_wavevectors": 2, "frequency_cm-1": 37, "speed_km_per_s": 4.7, "lifetime_ps": 16, "percent_of_heat": 2.5}, {"branch": 1, "at": "q = (1/5, 0, 0)", "equivalent_wavevectors": 2, "frequency_cm-1": 20, "speed_km_per_s": 2.6, "lifetime_ps": 48, "percent_of_heat": 2.4}, {"branch": 1, "at": "q = (0, 0, 1/5)", "equivalent_wavevectors": 2, "frequency_cm-1": 19, "speed_km_per_s": 2.8, "lifetime_ps": 42, "percent_of_heat": 2.4}, {"branch": 2, "at": "q = (1/5, 1/7, 0)", "equivalent_wavevectors": 4, "frequency_cm-1": 29, "speed_km_per_s": 2.3, "lifetime_ps": 25, "percent_of_heat": 1.9}, {"branch": 2, "at": "q = (1/5, 1/7, −1/5)", "equivalent_wavevectors": 4, "frequency_cm-1": 32, "speed_km_per_s": 2.4, "lifetime_ps": 25, "percent_of_heat": 1.9}], "heat_capacity_weighted_anharmonic_linewidth_percent_of_frequency": 3.0, "cubic_forces_at_classical_thermal_displacements_percent_of_harmonic": 15, "four_phonon_percent_of_heat_carrying_phonons_scattering": 17, "tunnelling_percent_of_conductivity": 19}, "structure": {"cell": {"a": 9.889, "b": 5.834, "c": 10.063, "beta": 108.47}, "sites": [["Bi", "8f", 0.1354, 0.1826, 0.6337], ["Sc", "4c", 0.25, 0.25, 0], ["Sc", "4e", 0, 0.2479, 0.25], ["O", "8f", 0.0809, 0.182, 0.082], ["O", "8f", 0.1474, 0.0317, 0.8344], ["O", "8f", 0.1602, 0.4642, 0.3673]], "relaxed_in": "r²SCAN", "starting_structure": "a calculated one from the Materials Project"}, "ground_state": {"method": "r²SCAN", "program": "dft", "energy_above_hull_meV_per_atom": 25, "magnetic_order": "none"}, "notes_on_the_results": {"notes": ["The direction of the lowest principal value lies along b.", "The conductivity would be 20% higher without four-phonon scattering, and 1% lower in the relaxation-time approximation.", "Our own correction for the longest sound waves, which phono3py's mesh samples poorly, gives 12% of the conductivity.", "Tunnelling isn't calculated again for the mean values without four-phonon scattering, with one isotope of each element and in grains, but is held at 0.47 W/(m K).", "By the fitted force constants, the lowest optical mode at Γ is 48 cm⁻¹, with 75% of its kinetic energy on Bi and 22% on O (15% on O2); and the lowest mode of the waves that double the cell, at q = (0, 0, 1/2), is 38 cm⁻¹, moving the atoms mostly along a, with 84% of its kinetic energy on Bi and 10% on O. Under 40 cm⁻¹ the fit can be off by tens of cm⁻¹, and can hide a weak instability.", "A separate calculation of its harmonic spectrum, by frozen waves, found no imaginary mode at its own wavevectors.", "The remaining notes are on the crystal's structure and ground state.", "The crystal's relaxation began in space group Cc with 20 atoms in the primitive cell, and ended within 0.03 Å of the higher symmetry of space group C2/c.", "Without spin–orbit coupling, a wide gap in r²SCAN of an oxide of Bi is typically within about 10% of the measured edge of absorption."]}, "run_times": {"this_property": ["Drawing of randomly displaced supercells: 3 s on 4 vCPUs (AMD EPYC).", "r²SCAN single point, 74 runs: from 8 s (60 atoms, 6 k-points) to 28 s (100 atoms, 6 k-points) on 16 vCPUs (AMD EPYC), summing to 21 min.", "r²SCAN DFPT permittivity and Born charges with their ground state (20 atoms, 32 k-points, further k-points of its own for the field's response): 78 s on 16 vCPUs (Intel Xeon).", "phono3py and FourPhonon, phonon Boltzmann transport with three-phonon scattering and randomly sampled four-phonon processes, after a fit of force constants to given forces (20 atoms, 350 three-phonon q-points): 4.4 min on 16 vCPUs (Intel Xeon).", "Together these used 7.0 vCPU-hours."]}}